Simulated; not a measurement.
{"formula": "Na4SiO4", "space_group": "P-1", "property": "electronic permittivity and Born charges", "method": {"name": "HSE06 perturbation theory, with the ions held, on the structure from r²SCAN", "program": "dft", "known_error": "In our tests of HSE06 on 19 crystals without moments, the electronic permittivity was typically 2% from the measured one, and at worst 35% too low."}, "notes": ["The indices and the reflectance, at normal incidence, hold well below the gap and above the vibrations, and the polarisability is by Clausius and Mossotti's relation. A single permittivity is a mean over directions, and the single index and the reflectance follow from the mean electronic permittivity. The principal indices are listed lowest first, and the birefringence is their spread.", "Tensors have x along a and y in the plane of a and b, and a Born tensor is that of the atom at its site's listed position, with a row for each direction of the field. An element's sites are numbered in the structure's order.", "The structure's stability wasn't tested in HSE06.", "The remaining notes are on the crystal's structure and ground state.", "The gap in r²SCAN is typically 20 to 30% too narrow, by our tests."], "structure": {"cell": {"a": 5.554, "b": 5.561, "c": 8.387, "alpha": 71.81, "beta": 80.85, "gamma": 67.52}, "sites": [["Na", "2i", 0.2315, 0.4825, 0.0622], ["Na", "2i", 0.2362, 0.597, 0.67], ["Na", "2i", 0.2566, 0.2357, 0.4814], ["Na", "2i", 0.2665, 0.0457, 0.8901], ["Si", "2i", 0.2242, 0.843, 0.252], ["O", "2i", 0.0419, 0.15, 0.1479], ["O", "2i", 0.0414, 0.6534, 0.3061], ["O", "2i", 0.3537, 0.8466, 0.4129], ["O", "2i", 0.4638, 0.7089, 0.1255]], "relaxed_in": "r²SCAN", "starting_structure": "a calculated one from the Materials Project"}, "values": {"electronic_permittivity": 2.32, "refractive_index": 1.52, "principal_refractive_indices": [1.519, 1.523, 1.527], "birefringence": 0.008, "reflectance_below_the_gap": 0.043, "electronic_polarisability_Å3_per_formula_unit": 8.28, "electronic_permittivity_tensor": [[2.33, -0.01, 0], [-0.01, 2.31, 0], [0, 0, 2.32]], "born_charges_e": [{"site": "Na1", "mean": 1.03, "tensor": [[0.95, 0.01, 0.01], [0.02, 1.14, 0.05], [-0.01, 0.05, 1.01]]}, {"site": "Na2", "mean": 1.05, "tensor": [[1.04, -0.07, -0.01], [-0.07, 1.08, 0], [-0.02, -0.02, 1.03]]}, {"site": "Na3", "mean": 1.02, "tensor": [[1.03, 0.04, -0.01], [0.03, 1.01, 0], [0.03, 0.02, 1.0]]}, {"site": "Na4", "mean": 1.0, "tensor": [[1.11, 0.02, 0], [0.01, 0.84, -0.04], [0, -0.03, 1.04]]}, {"site": "Si", "mean": 2.59, "tensor": [[2.63, -0.02, 0.08], [-0.01, 2.53, 0], [0.08, -0.01, 2.62]]}, {"site": "O1", "mean": -1.68, "tensor": [[-1.45, 0.18, -0.17], [0.23, -1.97, 0.35], [-0.15, 0.32, -1.63]]}, {"site": "O2", "mean": -1.66, "tensor": [[-1.96, -0.39, 0.17], [-0.38, -1.55, 0.13], [0.21, 0.14, -1.47]]}, {"site": "O3", "mean": -1.68, "tensor": [[-1.69, -0.07, -0.36], [-0.1, -1.43, -0.17], [-0.41, -0.16, -1.92]]}, {"site": "O4", "mean": -1.66, "tensor": [[-1.65, 0.31, 0.29], [0.27, -1.65, -0.31], [0.27, -0.31, -1.69]]}]}, "measured": ["Measured: refractive index 1.53 (at 589 nm).", "Measured: refractive index 1.536 (at 589 nm).", "Measured: refractive index 1.53 (anisotropic crystal)."], "ground_state": {"method": "r²SCAN", "program": "dft", "energy_above_hull_meV_per_atom": 0, "magnetic_order": "none"}, "run_times": {"this_property": ["HSE06 single point (18 atoms, 12 k-points): 8 s on 16 vCPUs (AMD EPYC).", "HSE06 DFPT permittivity and Born charges with their ground state (18 atoms, 12 k-points, further k-points of its own for the field's response): 45 s on 16 vCPUs (AMD EPYC).", "Together these used 14 vCPU-minutes."]}}